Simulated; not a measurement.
{"formula": "ScTi2O5", "space_group": "Cc", "property": "magnetic ordering temperature, exchange couplings and magnons", "method": {"name": "r²SCAN+U (U = 1.4 eV on Ti) fit to collinear orders' energies, with a classical Monte Carlo", "program": "The DFT code and UppASD 6.0.2", "known_error": "On oxides and fluorides with a U it was mostly too low, and came within a quarter of the measured ordering temperature for 7 of 9 in our first test but only 1 of 11 in a second, where it gave 0.1 to 2 times the measured one, and it was far too high for a ferromagnetic iodide."}, "notes": ["The couplings are from the energies of collinear orders, with the relaxed crystal held. 15 runs were made, in cells of up to 32 atoms. The k-meshes have 48 to 108 points.", "The Curie–Weiss temperature is much rougher than an ordering temperature, and can have the wrong sign where couplings compete.", "A coupling's neighbours are the number of such pairs that an atom of its first site has, on average.", "With the same couplings, quantum spins S would have mean-field and Curie–Weiss temperatures (S + 1)/S times as large as these classical ones.", "With a U the couplings and magnons may still be too strong. Classical spins order too low, which can hide that in the temperature.", "An element's sites are numbered as they come in the structure.", "The remaining notes are on the crystal's structure and ground state.", "r²SCAN+U can choose the wrong magnetic order, or give one to a crystal that really has none.", "A U can give moments to a compound with one d electron that really has none, as it does the metal SrVO₃, and VO₂, whose ions really pair.", "With a U, an order of the d orbitals can distort a crystal far more than it really does."], "values": {"curie_temperature_K": 25, "mean_field_temperature_K": 49, "curie_weiss_temperature_K": 49, "model_keeps_the_order": true, "magnon_bandwidth_meV": 47, "spin_wave_stiffness_meV_Å2": 50, "exchange_stiffness_pJ_per_m": 0.22, "mean_spins_with_what_they_induce_μB": {"Ti1": 1.0}, "chief_couplings": [{"pair": "Ti1–Ti1", "distance_Å": 3.59, "neighbours": 2, "J_meV": 5.27}, {"pair": "Ti1–Ti1", "distance_Å": 5.26, "neighbours": 2, "J_meV": 0.23}, {"pair": "Ti1–Ti1", "distance_Å": 5.68, "neighbours": 2, "J_meV": 0.23}, {"pair": "Ti1–Ti1", "distance_Å": 5.76, "neighbours": 2, "J_meV": 0.45}, {"pair": "Ti1–Ti1", "distance_Å": 5.76, "neighbours": 4, "J_meV": 0.05}, {"pair": "Ti1–Ti1", "distance_Å": 6.3, "neighbours": 2, "J_meV": 0.04}]}, "structure": {"cell": {"a": 10.246, "b": 5.257, "c": 7.182, "beta": 111.27}, "sites": [["Sc", "4a", 0, 0.0037, 0], ["Ti", "4a", 0.1308, 0.4928, 0.2175], ["Ti", "4a", 0.3664, 0.0014, 0.7769], ["O", "4a", 0.0739, 0.3414, 0.9331], ["O", "4a", 0.1972, 0.1568, 0.6645], ["O", "4a", 0.3073, 0.3276, 0.3299], ["O", "4a", 0.4158, 0.1449, 0.0501], ["O", "4a", 0.493, 0.2875, 0.7489]], "relaxed_in": "r²SCAN+U (U = 1.4 eV on Ti)", "starting_structure": "a calculated one from the Alexandria database"}, "ground_state": {"method": "r²SCAN+U", "program": "dft", "energy_above_hull_meV_per_atom": 18, "magnetic_order": "ferromagnetic"}, "notes_on_the_results": {"notes": ["They are fitted to E = −Σ J e·e over pairs of unit vectors, so a positive J favours parallel spins. There are 7 couplings, out to 6.3 Å, which take in those of longer bonds. The fit misses the energies by 0.01 meV per spin, where those energies span 12 meV per spin.", "All of one atom's couplings add up to: Ti1 +12.6 meV.", "In the model this order is stable against every small turn, so no spiral, canting or other order lies lower.", "The magnons are from linear spin-wave theory without anisotropy. Their stiffness is the geometric mean of three principal values that run from 25 to 140 meV Å².", "The remaining notes are on the crystal's structure and ground state.", "The crystal's relaxation began in space group C2/c with 16 atoms in the primitive cell, and didn't keep that symmetry."]}, "run_times": {"this_property": ["r²SCAN+U single point, 15 runs (spin-polarised): from 14 s (16 atoms, 108 k-points) to 54 s (32 atoms, 60 k-points) on 16 vCPUs (AMD EPYC), summing to 9.1 min.", "UppASD, classical Heisenberg Monte Carlo temperature scan with the model's ground state and spin waves (2 spins and 14 couplings per cell, supercells of some thousands of spins): 17 s on 16 vCPUs (Intel Xeon).", "Together these used 2.5 vCPU-hours."]}}